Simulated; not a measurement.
{"title": "A matched pair for the selective deposition of Ru: Ru(chd)(CO)₃, with Hacac as the inhibitor, on TiN(100) and on SiO₂", "precursor": "Ru(chd)(CO)₃ [tricarbonyl(1,3-cyclohexadiene)ruthenium]", "inhibitor": "Hacac [acetylacetone (enol)]", "co-reactant": "H₂ [hydrogen]", "series": ["Selective deposition: each precursor, after Hacac [acetylacetone (enol)], on two surfaces. The first is bare TiN(100), and the second is amorphous SiO₂ with 4.1 OH per nm²", "Selective deposition: Ru(chd)(CO)₃ [tricarbonyl(1,3-cyclohexadiene)ruthenium], after each inhibitor, on two surfaces. The first is bare TiN(100), and the second is amorphous SiO₂ with 4.1 OH per nm²"], "method": "Plane-wave PAW DFT, on periodic slabs. Learned potentials quenched any glass and proposed the poses and paths, and r²SCAN+rVV10 refined the lowest, so it gives the structures, bond lengths and charges. The other functionals' energies are single points on those structures, with hybrids only where the slab has a gap. A lower pose or path may exist, and only a few sorts of first reaction were searched. On a layer those were up to three sorts at what is left of the surface, and one attack on the inhibitor.", "known_errors": "Such calculations failed our test of whether they predict a measured selectivity. A kinetic rule, which we fixed beforehand, turned their energies into a call of growth on one surface, on the other, or with no selectivity. It was right for 22 of 50 published cases (44%), where always saying “no selectivity” is right for 25. Of the 25 selective cases it got 6 and had 3 backwards, and it called 9 of the other 25 selective. Where all the functionals agreed it was right for 19 of 38. On 24 further cases it got 11, as does that same guess. This tests the slabs, the energies and that rule together, and says nothing of any one energy's accuracy. The simpler comparisons of rates that are given here weren't tested themselves, and neither they nor the methods' agreement should be read as a forecast of whether or where a film grows. Each surface is one small, ideal patch, which is taken to stay as it is. A rate is that of the most reactive site that was found, however scarce, so a face with few such sites can seem as reactive as one with many. Steps, grain boundaries, dirt, later reactions, the precursor's decomposition in the gas and the growth of nuclei are left out, so a ratio of first steps' rates isn't a film's selectivity. This method's transition states missed our check against measurements: r²SCAN+rVV10 put 18 of 19, mostly of small molecules on silicon and metals, lower against the gas than experiments do, and was off by 0.38 eV on average (76% of their mean size, or 3.7 decades in a rate at 250 °C), and rev-vdW-DF2 by 0.30 eV (59%). A second check judged r²SCAN+rVV10's mean errors by pass marks that we fixed beforehand. Its measurements are mostly of small molecules, and its desorptions mostly of weakly bound ones, near 200 K. The 55 free-energy barriers to desorption from metals were 22% off, mostly too high, which passes, but is no better than guessing one value for all (rev-vdW-DF2 was 30% off, mostly too low, and misses). Without Au and Ag r²SCAN+rVV10's error is 32%, which would miss. The 31 on bare oxides and graphite were 18% off, which passes (rev-vdW-DF2 was 29% off, and misses). The 20 prefactors of desorption were 1.5 decades off, mostly too high, which only just passes, but is no better than guessing one value for all. The 16 free-energy barriers to a first reaction on metals were 26% off, mostly too low, which misses (rev-vdW-DF2 was 26% off, mostly too low, and misses). The 14 free-energy barriers to a layer's decomposition on metals were 51% off, mostly too high, which misses, and is no better than guessing one value for all (rev-vdW-DF2 was 50% off, and misses). The worst was four times too high, in a perfect layer that left its fragments no free site, and 3 more layers gave no value. The 10 chances that a precursor reacts at a collision were 4.2 decades off, too high in 8, which misses, and is no better than guessing one value for all (rev-vdW-DF2 was 4.0 decades off, too high in 8, and misses). About half of those references are our estimates from the dose that saturates a face, whereas the calculation is for its best site. The 12 chances that H₂ or CH₄ reacts at a collision with a metal were 1.6 decades off, too high in 12, which passes (rev-vdW-DF2 was 1.0 decades off, too high in 10, and passes). The 43 full layers' densities were 27% off, which misses. On metals the outcome was right for 42 of 43 molecules that react on heating, and 18 of 27 that leave whole, which misses. Another 5 of its slowest cases hadn't ended. No rate was checked for a precursor of Mo, Ru or Hf, on a native oxide, or for any precursor on a layer. The SiO₂ slab isn't in its lowest form. The values here count from the slab as it was prepared, unless they say otherwise.", "definitions": "Energies are electronic ones, in eV, with no zero-point term. A binding energy, a top and a reaction energy count from the surface and the molecule apart, and are negative where they lie lower. A reaction's top is its highest saddle, or what stands in for one, and its products may lie higher still. Its barrier is that top above the whole molecule's bound state, as it's given. No barrier was searched between that state and the gas or a path's start, so the desorption barrier is taken as the binding's size. A reaction's values are those of the site where its path was followed, and its product may lie lower at another. A table of the fastest reaction's rates takes each method's own fastest at each temperature. But on a layer each reaction's way in from the gas was followed too, and gives the top where it's the harder step. A layer's loss counts from the intact layer, with any co-reactant apart. It's that of one of the better-held molecules, so a weaker one may go sooner, and the last ones later. A method that has no value for it is given r²SCAN+rVV10's in the fates. Those and the uptakes are a freshly dosed layer's, before any co-reactant. A star marks what is bound to the surface, and ·H a molecule or ligand that has taken up a hydrogen.", "rates": {"about": "Rates are by transition-state theory, from each named method's energies on r²SCAN+rVV10's structures, with a value for each temperature. The spread is the range of the methods' logarithms. rev-vdW-DF2 and optB88-vdW are close kin, so their agreement shows little. Gases are ideal, with their translation, rigid rotation, symmetry number and spin. Calculated vibrations are r²SCAN+rVV10's harmonic ones, of the whole molecule and of the surface's light atoms that it engages. A small imaginary one counts as real, and any under 50 cm⁻¹ is raised to that. Estimated vibrations come from a rule of ours, which turns a gas's rigid motions into soft vibrations and is fitted to calculated ones, so their prefactors are only typical ones. On 919 calculated states, most of them outside that fit, it misses the free energy's thermal part by 12% on average (about 13-fold in a rate at 280 °C), and by far more with bulky ligands, so it's shifted to match a like calculated state where there is one. For a bulky precursor that is bonded or reacting on an insulator's layer, that shift instead comes from fits of ours to how tightly its structure is held, made on about 4,000 calculated states. With each face left out in turn, they miss those states' thermal part by 5% on average (about threefold in a rate at 250 °C). They're less sure in the most crowded states, and at a top that is no saddle. On a conductor's layer the same fits are used, and are less sure, since they were made on insulators. They're corrected there by half of their mean miss on the clean face, for that precursor or else for others. Every site is taken to cover 0.2 nm², to match the calculated one, to ignore its neighbours and to trap each molecule that strikes it while it's empty. Desorption follows from that by detailed balance. “At once” marks a constant over kT/h, about 10¹³ s⁻¹, where this theory fails and no spread is given. A reaction's rate is how fast an unreacted site is converted for good, if that were its only reaction. A product can fall back until its by-product leaves, or until a further step uses it up, which is assumed to take a second. Only the time that a site spends unreacted is counted, so a rate can exceed that step's. A layer's group that leaves as a molecule counts as lost only once it's in the gas. An H atom that splits off an arriving molecule on a metal is assumed not to return. The rate includes the wait for a molecule, so it can't exceed the collisions, and methods that all reach that limit may still differ on the barrier. Tunnelling, other conformers and a weakly bound molecule's free gliding are left out, so the spread isn't the whole error. These are single steps on an ideal face, and not rates of growth.", "celsius": [150, 250, 350], "pressures_Pa": {"precursor": 10, "inhibitor": 100, "co-reactant": 100}}, "surfaces": {"TiN(100)": {"is": "bare TiN(100)", "work_function_eV": {"r²SCAN+rVV10": 2.79}}, "SiO₂": {"is": "amorphous SiO₂ with 4.1 OH per nm²", "note": "This is one patch of 1.5 nm² of one glass, whose sites differ from each other and from other patches'. It has strained small rings, and hollows about 5 Å deep.", "slab's_band_edges_from_the_vacuum_eV": {"r²SCAN+rVV10": {"highest_filled": -8.15, "lowest_empty": -1.93}, "HSE06-D3(BJ)": {"highest_filled": -9.09, "lowest_empty": -1.75}}}}, "precursor_on_the_clean_surfaces": {"SiO₂": {"whole_molecule": {"held_by": "2 hydrogen bonds between its O and the face's H", "shortest_distances_Å": {"its O to the face's H": 1.79}, "bader_charge_of_the_bound_molecule_e": 0.03, "binding_energy_eV": {"r²SCAN+rVV10": -0.96, "rev-vdW-DF2": -0.81, "optB88-vdW": -1.17, "HSE06-D3(BJ)": -1.04, "ωB97M-V": -0.96, "spread": "0.36 eV (37%)"}, "vibrations": "calculated", "desorption": {"log10_prefactor_per_second_at_250_C": 19.0, "log10_rate_constant_per_second": {"r²SCAN+rVV10": [8.9, 10.8, 12.1], "rev-vdW-DF2": [10.7, 12.3, "at once"], "optB88-vdW": [6.4, 8.8, 10.4], "HSE06-D3(BJ)": [7.9, 10.1, 11.5], "ωB97M-V": [8.9, 10.8, 12.1], "spread": [4.3, 3.5, null]}}}, "fastest_reaction_by_r²SCAN+rVV10_at_250_C": {"equation": "Ru(chd)(CO)₃ → Ru(chd)(CO)₂* + CO", "doubts": ["Some of these results are doubtful; see the notes after them."], "sort": "loss of its CO to the gas", "lengths_at_its_top_Å": {"Ru–C, parting": 3.04, "Ru–O, forming": 2.7}, "reaction_energy_with_the_by_product_in_the_gas_eV": {"r²SCAN+rVV10": 0.91, "rev-vdW-DF2": 0.96, "optB88-vdW": 0.65, "HSE06-D3(BJ)": 0.76, "ωB97M-V": 0.55, "spread": "0.41 eV (45%)"}, "the_same_with_the_product_settled_to_a_lower_form_which_the_rates_do_not_use_eV": {"r²SCAN+rVV10": 0.72, "rev-vdW-DF2": 0.78, "optB88-vdW": 0.41, "HSE06-D3(BJ)": 0.58, "ωB97M-V": 0.39, "spread": "0.39 eV (54%)"}, "desorption_barrier_of_the_by_product_eV": {"r²SCAN+rVV10": 0.13, "rev-vdW-DF2": 0.11, "optB88-vdW": 0.16, "HSE06-D3(BJ)": 0.14, "ωB97M-V": 0.12, "spread": "0.05 eV (38%)"}, "vibrations": "calculated and estimated", "log10_prefactor_per_second_at_250_C": 14.9, "notes_on_the_results": {"doubts": ["Another proposed path, which might be lower, came to nothing in DFT."]}}, "other_reactions": [{"equation": "O–H* + Ru(chd)(CO)₃ → O–Ru(CO)₃(chd·H)*", "doubts": ["Its top is the highest structure on the lowest way through all that DFT's search calculated, and may be no true saddle."], "r²SCAN+rVV10": {"reaction_energy_eV": -0.69}, "notes_on_the_results": {"doubts": ["At 250 °C its product mostly falls back."]}}]}}, "inhibitor_on_the_clean_surfaces": {"TiN(100)": {"cell": "1.16 nm², 104 atoms before the gas, 3×3 k-points and 540 eV", "whole_molecule": {"held_by": "2 bonds between its O and the face's Ti and 1 bond between its C and the face's Ti", "shortest_distances_Å": {"its O to the face's Ti": 1.99, "its C to the face's Ti": 2.27}, "its_most_stretched_bond": "C–O, by 14%", "bader_charge_of_the_bound_molecule_e": -1.17, "binding_energy_eV": {"r²SCAN+rVV10": -2.19, "rev-vdW-DF2": -1.7, "optB88-vdW": -1.95, "spread": "0.49 eV (22%)"}, "vibrations": "calculated", "desorption": {"log10_prefactor_per_second_at_250_C": 19.9, "log10_rate_constant_per_second": {"r²SCAN+rVV10": [-0.6, 2.7], "rev-vdW-DF2": [0.3, 4.1, 6.6], "optB88-vdW": [-2.6, 1.8, 4.7]}}}, "fastest_reaction_by_r²SCAN+rVV10_at_250_C": {"equation": "Hacac → acac* + H*, by O–H scission, with the H going to the face's N", "doubts": ["Some of these results are doubtful; see the notes after them."], "sort": "scission of its O–H bond at the face's N", "lengths_at_its_top_Å": {"O–H, parting": 1.14, "H–N, forming": 1.37}, "bader_charge_of_the_gas's_atoms_at_its_end_e": -0.5, "vibrations": "calculated", "log10_prefactor_per_second_at_250_C": 14.4, "notes_on_the_results": {"doubts": ["By r²SCAN+rVV10 at 250 °C its H could return within a second, so its rate holds only if that H is carried off."]}}, "other_reactions": [{"equation": "Hacac → C₅H₇O₂* + H*, by C–H scission, with the H going to the face's N", "notes_on_the_results": {"doubts": ["At 250 °C its product mostly falls back."]}}]}, "SiO₂": {"whole_molecule": {"held_by": "1 hydrogen bond between its O and the face's H", "shortest_distances_Å": {"its O to the face's H": 1.67}, "bader_charge_of_the_bound_molecule_e": 0.05, "binding_energy_eV": {"r²SCAN+rVV10": -1.15, "rev-vdW-DF2": -1.07, "optB88-vdW": -1.32, "HSE06-D3(BJ)": -1.18, "ωB97M-V": -1.15, "spread": "0.25 eV (22%)"}, "vibrations": "calculated", "desorption": {"log10_prefactor_per_second_at_250_C": 18.1, "log10_rate_constant_per_second": {"r²SCAN+rVV10": [5.5, 7.9, 9.5], "rev-vdW-DF2": [6.5, 8.7, 10.2], "optB88-vdW": [3.5, 6.3, 8.2], "HSE06-D3(BJ)": [7.6, 9.3], "ωB97M-V": [5.5, 7.9, 9.6]}}}, "fastest_reaction_by_r²SCAN+rVV10_at_250_C": {"equation": "OH* + Hacac → acac* + H₂O", "doubts": ["Some of these results are doubtful; see the notes after them."], "sort": "condensation of its O–H with the face's O–H group", "lengths_at_its_top_Å": {"O–H, parting": 1.37, "Si–O, parting": 1.82, "H–O, forming": 1.07, "Si–O, forming": 1.77}, "desorption_barrier_of_the_by_product_eV": {"r²SCAN+rVV10": 0.53, "rev-vdW-DF2": 0.36, "optB88-vdW": 0.45, "HSE06-D3(BJ)": 0.33, "ωB97M-V": 0.49, "spread": "0.20 eV (38%)"}, "vibrations": "calculated", "log10_prefactor_per_second_at_250_C": 11.8, "notes_on_the_results": {"doubts": ["A stretch of its way has no located saddle, and a higher one may lie there."]}}, "other_reactions": [{"equation": "Hacac → acac* + H*, by O–H scission, opening one of the face's Si–O bonds", "notes_on_the_results": {"doubts": ["At 250 °C its product mostly falls back."]}}]}}, "inhibitor_layers": {"TiN(100)": {"form": "a layer of C₅H₇O₂ from Hacac, held by O–Ti bonds (Hacac → C₅H₇O₂* + ½ H₂)", "doubts": ["Some of these results are doubtful; see the notes after them."], "molecules_in_the_cell": 6, "molecules_per_nm2": 3.4, "height_Å": 5.0, "bonds_to_the_face": {"O–Ti": {"for_each_molecule": 2.0, "mean_Å": 1.98}}, "share_of_the_face_hidden_from_above": 0.95, "widest_opening_from_above_Å": 0.7, "widest_opening_with_one_missing_Å": 2.2, "energy_of_adding_the_first_eV": {"r²SCAN+rVV10": -2.22, "rev-vdW-DF2": -1.87, "optB88-vdW": -2.12, "spread": "0.35 eV (16%)"}, "loss_by_H₂": {"equation": "C₅H₇O₂* + H₂ → Hacac + H*", "note": "In r²SCAN+rVV10 its top is crossed far faster than this, and the rate is set by the escape of what leaves.", "reaction_energy_with_the_by_product_adsorbed_eV": {"r²SCAN+rVV10": 0.97, "rev-vdW-DF2": 1.17, "optB88-vdW": 1.17, "spread": "0.20 eV (21%)"}, "reaction_energy_with_the_by_product_in_the_gas_eV": {"r²SCAN+rVV10": 2.23, "rev-vdW-DF2": 1.91, "optB88-vdW": 2.25, "spread": "0.34 eV (15%)"}, "vibrations": "calculated", "log10_rate_per_molecule_per_second": {"r²SCAN+rVV10": [-16.7, -11.6, -8.1], "rev-vdW-DF2": [-12.9, -9.2, -7.2], "optB88-vdW": [-16.9, -11.8, -8.3], "spread": [4.0, 2.6, 1.1]}}, "notes_on_the_results": {"doubts": ["The program warned of the cell with 3 molecules (density in vacuum).", "The program warned of the cell with 4 molecules (density in vacuum).", "The program warned of the cell with 5 molecules (density in vacuum).", "The program warned of the cell with 7 molecules (density in vacuum).", "The program warned of the layer with a hole (density in vacuum)."]}}, "SiO₂": {"doubts": ["Some of these results are doubtful; see the notes after them."], "molecules_in_the_cell": 1, "molecules_per_nm2": 0.7, "height_Å": 4.3, "bonds_to_the_face": {"O–Si": {"for_each_molecule": 2.0, "mean_Å": 1.82}}, "hydrogen_bonds": {"the face's O–H to its O": {"for_each_molecule": 1.0, "mean_Å": 1.97}}, "share_of_the_face_hidden_from_above": 0.24, "widest_opening_from_above_Å": 8.0, "face's_protons_left_in_the_cell": {"O–H": 7}, "energy_of_adding_the_first_eV": {"r²SCAN+rVV10": -1.19, "rev-vdW-DF2": -1.0, "optB88-vdW": -1.19, "HSE06-D3(BJ)": -1.16, "ωB97M-V": -1.25, "spread": "0.25 eV (21%)"}, "notes_on_the_results": {"doubts": ["By r²SCAN+rVV10 this form wouldn't be taken up in 100 s at 100 Pa and then stay for a second, between 100 and 300 °C, so the layer may not form.", "The layer that we call full hides 24% of the face, not counting the face's own groups, and has an opening 8.0 Å wide. One more molecule can be added, and only our criterion on its energy stops the layer there."]}}}, "precursor_on_a_full_layer": {"TiN(100)": {"cell": "1.78 nm², with 244 atoms in the slab and its layer, 2×2 k-points and a cutoff of 540 eV", "not_searched": ["The clean face's reaction Ru(chd)(CO)₃ → C₉H₇O₃Ru* + H*, by C–H scission, with the H going to the face's N wasn't searched here.", "The clean face's reaction Ru(chd)(CO)₃ → RuC₉H₈O₃*, with new covalent bonds wasn't searched here."], "whole_molecule": {"held_by": "no bond or hydrogen bond, going by distances", "shortest_distances_Å": {"its H to an inhibitor's H": 2.09}, "height_of_its_Ru_above_the_undisturbed_layer's_highest_heavy_atom_Å": 3.4, "bader_charge_of_the_bound_molecule_e": -0.02, "binding_energy_eV": {"r²SCAN+rVV10": -0.55, "rev-vdW-DF2": -0.45, "optB88-vdW": -0.68, "spread": "0.23 eV (42%)"}, "vibrations": "estimated", "desorption": {"log10_rate_constant_per_second": {"r²SCAN+rVV10": [12.8, "at once", "at once"], "rev-vdW-DF2": ["at once", "at once", "at once"], "optB88-vdW": [11.3, 12.6, "at once"]}}}}, "SiO₂": "It wasn't calculated, since this layer isn't shown to stay at any of these temperatures, by any of the methods."}, "precursor_on_a_layer_with_one_molecule_missing": {"TiN(100)": {"cell": "1.78 nm², with 230 atoms in the slab and its layer, 2×2 k-points and a cutoff of 540 eV", "not_searched": ["The clean face's reaction Ru(chd)(CO)₃ → C₉H₇O₃Ru* + H*, by C–H scission, with the H going to the face's N wasn't searched here.", "The clean face's reaction Ru(chd)(CO)₃ → RuC₉H₈O₃*, with new covalent bonds wasn't searched here.", "The products of scission of its Ru–CO bond didn't keep their bonds as DFT relaxed them."], "whole_molecule": {"held_by": "no bond or hydrogen bond, going by distances", "shortest_distances_Å": {"its H to an inhibitor's H": 2.11}, "height_of_its_Ru_above_the_undisturbed_layer's_highest_heavy_atom_Å": 3.3, "bader_charge_of_the_bound_molecule_e": -0.01, "binding_energy_eV": {"r²SCAN+rVV10": -0.46, "rev-vdW-DF2": -0.37, "optB88-vdW": -0.57, "spread": "0.20 eV (43%)"}, "vibrations": "estimated", "desorption": {"log10_rate_constant_per_second": {"r²SCAN+rVV10": ["at once", "at once", "at once"], "rev-vdW-DF2": ["at once", "at once", "at once"], "optB88-vdW": [12.6, "at once", "at once"]}}}}, "SiO₂": "It wasn't calculated, since this layer isn't shown to stay at any of these temperatures, by any of the methods."}, "comparison": {"about": "These are calculated steps on ideal slabs, and no forecast of whether or where a film grows, even where the methods agree. A rule that we built on such steps called 22 of 50 published cases of selective deposition rightly (44%), where always saying “no selectivity” gets 25. What follows comes from the same states as the rates above. The precursor's uptake is how often an empty site gains it for at least a second. Where the bound molecule stays that long, every collision is assumed to count, less any that a calculated saddle before that state turns back. Otherwise it's the collisions times the chance of its likeliest reaction that leaves its central atom there. It has a range where a product can fall back or carry that atom off, or where the whole molecule, if it ignored its neighbours, would fill most sites but leaves within a second, as the further step that uses that state up takes a second or no time. Where r²SCAN+rVV10 has a by-product leave within that second, its calculated exit is the further step, and gives no range. By our own criterion the inhibitor stays where a lone molecule takes the layer's form within 100 s at 100 Pa, and then can't return to the gas within a second. A form that loses an H to a metal, or an acidic one to a bare metallic nitride's N or a metal's adsorbed O (whose hop to the metal is assumed), stays instead unless it's over 0.2 eV uphill in free energy, with that H adsorbed or gone as H₂ at 0.1 Pa, and always where we lack the H's energy. The layer is then taken to be complete, unless heat removes one of its molecules, or takes one over the top of a scission on a metal (other than a β hydrogen's), within a second, which may only thin it, and the precursor then has no rate. Nor has it where a form that wouldn't last crosses such a top, or loses one of two fragments other than H, sooner than it returns to the gas. Otherwise, where no form stays the surface is taken to be clean, though a few molecules may still break there, and where only another form does, whose layer wasn't calculated, the precursor has no rate. A layer is full by our own cut-off on what a further molecule gains, and a missing molecule's site is as it was before the inhibitor came. Further bonds, cross-links and reactions of a molecule's leftover ligands are left out, and only a few sorts of loss were searched. A form that has given off a by-product is assumed not to return, though on a hydroxylated oxide it might, by taking a neighbouring OH's proton.", "the_inhibitor's_fate": {"TiN(100)": {"note": "These leave out its decomposition, which has no calculated rate.", "r²SCAN+rVV10": ["stays unless it decomposes", "stays unless it decomposes", "stays unless it decomposes"], "rev-vdW-DF2": ["stays unless it decomposes", "stays unless it decomposes", "stays unless it decomposes"], "optB88-vdW": ["stays unless it decomposes", "stays unless it decomposes", "stays unless it decomposes"]}, "SiO₂": {"r²SCAN+rVV10": ["reacts too slowly to stay", "doesn't stay", "doesn't stay"], "rev-vdW-DF2": ["reacts too slowly to stay", "doesn't stay", "doesn't stay"], "optB88-vdW": ["reacts too slowly to stay", "doesn't stay", "doesn't stay"], "HSE06-D3(BJ)": ["reacts too slowly to stay", "doesn't stay", "doesn't stay"], "ωB97M-V": ["reacts too slowly to stay", "reacts too slowly to stay", "doesn't stay"]}}, "log10_of_the_precursor's_uptake_on_TiN(100)_over_that_on_SiO₂": {"without the inhibitor": {"r²SCAN+rVV10": ["3.9 to 11.7", "3.2 to 13.5", "2.7 to 11.9"], "rev-vdW-DF2": ["-1.4 to 12.9", "-1.1 to 12.1", "-1.0 to 9.7"], "optB88-vdW": ["-1.4 to 10.0", "-1.1 to 10.5", "-1.0 to 8.7"], "spread": [4.3, 3.7]}}, "at_250_C": {"the inhibitor": "By r²SCAN+rVV10, on TiN(100) the inhibitor stays unless it decomposes, and on SiO₂ it doesn't stay. On TiN(100) the layer's form lasts only if the H that it loses is carried off. On TiN(100) no rate is given for the layer's loss by heat. On SiO₂ the inhibitor would react in about 10^3.6 s, so a longer dose or a slightly lower barrier would leave some of it.", "without the inhibitor": "By r²SCAN+rVV10, on TiN(100) the precursor is taken up by reacting (Ru(chd)(CO)₃ → C₉H₇O₃Ru* + H*, by C–H scission, on the face's metal atoms), at about 10^2 s⁻¹, or at about 10^4 s⁻¹ if the product of another path (Ru(chd)(CO)₃ → Ru(chd)(CO)₂* + CO*), which can fall back, is used up at once. On TiN(100) part of that reaction's way has no calculated top, so the rate may be too high. On TiN(100) that holds only if the H that it loses doesn't return. On SiO₂ the precursor is taken up by reacting (Ru(chd)(CO)₃ → Ru(chd)(CO)₂* + CO), at about 10^-9 s⁻¹, or at very roughly 10^-1 s⁻¹ if the product of another path (O–H* + Ru(chd)(CO)₃ → O–Ru(CO)₃(chd·H)*), which can fall back, is used up at once. On SiO₂ that reaction may have an easier way than the one that is given, so the rate may be too low. Its calculated uptake is at least tenfold faster on TiN(100) by r²SCAN+rVV10, but left undecided between the two by rev-vdW-DF2 and optB88-vdW."}}, "run_times": {"about": "Measured hours of all the calculations that this pair draws on, most of which other records share. A card is a GPU.", "programs": ["dft", "dft", "PET-MAD-S 1.6.0", "dft-python", "simple-dftd3 1.7"], "r²SCAN+rVV10": {"core_hours": 2318.89, "card_hours": 0.89}, "rev-vdW-DF2": {"core_hours": 172.24}, "optB88-vdW": {"core_hours": 235.25}, "HSE06-D3(BJ)": {"core_hours": 0.97, "card_hours": 0.11}, "ωB97M-V": {"core_hours": 9.6, "card_hours": 0.22}, "searches, and other runs": {"core_hours": 828.59, "card_hours": 0.28}}}